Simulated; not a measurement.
{"formula": "BaPt2BiAs", "space_group": "P2_1/m", "property": "optical response and colour of a metal", "method": {"name": "r²SCAN", "program": "dft", "known_error": "In our tests on 21 metals, its reflectance near 633 nm missed the measured one by 4 percentage points in the median, but by 19 to 28 in copper, TiN and AuAl₂, and in an earlier test by 38 in VN."}, "notes": ["The spectrum is that of independent particles, without local fields or spin–orbit coupling. The free electrons' damping isn't calculated, but taken as 0.1 eV. The transitions between bands are smeared by 0.1 eV, and their lifetimes, which would smooth peaks and dips, are left out.", "A reflectance is a flat surface's at normal incidence, and the colour is that of its mirror reflection in daylight. They and ε are means over polarisations. The film is free-standing and has that mean ε, and the sunlight is AM1.5G. The sphere is far smaller than the wavelength, and a value for a range is a mean over photon energy.", "The lowest plasmon is taken as the first energy at which ε₁ rises through zero with an ε₂ under 2, or under 5 if that zero is sharp. The strongest peak of energy loss can lie far higher. Over 8 eV ε₁ often grazes zero, so the plasmon can be many eV wide, and another zero could have counted. Its energy hasn't been tested against measurement."], "caution": "The crystal's structure or ground state is in some doubt; see the notes after the results.", "values": {"unscreened_plasma_energy_of_free_electrons_eV": 3.46, "least_unscreened_plasma_energy_over_polarisations_eV": 2.55, "polarisation_of_plasmon_and_onset": "in the direction in which the crystal conducts best", "lowest_plasmon_eV": 11.84, "interband_onset_eV": null, "reflectance_percent": {"450 nm": 39, "550 nm": 41, "633 nm": 48, "650 nm": 49}, "permittivity_at_633_nm": {"ε1": -1.4, "ε2": 12}, "interband_ε2": {"0.5 eV": 50, "0.75 eV": 40, "1 eV": 32, "1.25 eV": 21, "1.5 eV": 14, "2 eV": 11, "3 eV": 9.0, "5 eV": 7.8}, "plasmonic_quality_−ε1/ε2_at_633_nm": 0.12, "colour_CIELAB": {"L*": 71, "a*": 4, "b*": 4, "C*": 6}, "sunlight_absorbed_by_an_opaque_piece_percent": 47, "daylight_through_a_10_nm_film_percent": 40, "width_of_hyperbolic_range_eV": 0.0, "absorption_of_a_small_sphere_in_water_um2_per_um3": {"400 to 700 nm": 22, "700 to 1350 nm": 7.5}, "mean_interband_ε2_from_800_to_2500_nm": 30}, "structure": {"cell": {"a": 5.222, "b": 4.517, "c": 10.603, "beta": 85.52}, "sites": [["Ba", "2e", 0.2115, 0.25, 0.2795], ["Pt", "2e", 0.2792, 0.25, 0.8595], ["Pt", "2e", 0.6473, 0.25, 0.4669], ["Bi", "2e", 0.7543, 0.25, 0.9879], ["As", "2e", 0.2655, 0.25, 0.6297]], "relaxed_in": "r²SCAN", "starting_structure": "a calculated one from the Open Quantum Materials Database"}, "ground_state": {"method": "r²SCAN", "program": "dft", "energy_above_hull_meV_per_atom": 47, "magnetic_order": "none"}, "notes_on_the_results": {"notes": ["The free electrons' plasma energy is 3.46 eV (4.2 along b, 3.4 nearly perpendicular to the bc plane and 2.5 at 3° from c). The plasmon is given for light polarised in the direction in which the crystal conducts best. That polarisation's ε₁ first rises through zero at 2.35 eV, but with an ε₂ of 8.5 that is too damped to count as a plasmon. The lowest zero that is sharp, or has little loss, is the plasmon at 11.84 eV.", "Up to 8 eV, the mean ε₂ of the transitions between bands has a local peak of 9.0 at 4.3 eV. For light polarised in the direction in which the crystal conducts best, the ε₂ of the transitions between bands is already over 1 at 0.3 eV, the lowest energy that is looked at, so no onset is given. A clear window, in which it stays under 1 just above the plasmon, is looked for only where the plasmon lies under 5 eV.", "At 633 nm, by axis, ε is −3.3 + 11i along b, −3.1 + 12i at 24° from a and 2.3 + 13i at 20° from c. Depending on the polarisation, the reflectance runs from 43 to 51%, a contrast of 8 points.", "The absorption of a small sphere of it in water has no strong, clear peak between 0.5 and 5 eV, but rises to 57 μm² per μm³ by 5 eV. The sphere's plasmon needs ε₁ near −3.5 and a small ε₂.", "From 1.50 eV to 2.35 eV, ε₁ is negative for one polarisation and positive for another, and that is the widest of several such stretches. But to count as hyperbolic it has to be larger in size than ε₂ in both, and no such range is 0.05 eV wide. Within that stretch it comes nearest at 2.15 eV, where ε is −2.1 + 9.5i along b and 2.5 + 11i at 20° from c.", "The remaining notes are on the crystal's structure and ground state.", "The crystal's relaxation moved far from the starting structure."]}, "run_times": {"this_property": ["r²SCAN single point with independent-particle optics (10 atoms, 252 k-points, 126-point k-mesh for the optics, 178 bands, k·p interpolation between the k-points): 44 s on 16 vCPUs (Intel Xeon)."]}}